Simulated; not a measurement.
{"formula": "Rb2TbYO4", "space_group": "P-3m1", "property": "point defect", "of": {"defect": "Tb on Y's site"}, "method": {"name": "HSE06 supercell at one k-point, with the atoms held where r²SCAN left them after a search in PBEsol, and corrected for its size, with the 4f electrons of Tb held in the core, as many as Tb³⁺ has", "program": "VASP 6.6.1, with our DFT code for the band gap and the permittivities, and pydefect 0.10.1 for the correction", "known_error": "This sort of defect wasn't checked systematically, but donors' levels deeper than 0.1 eV were 0.3 eV from measured ones on average, and anion vacancies' 0.5 eV; any level at which the 4f shell of Tb gains or loses an electron is missing, and so is any charge that needs one."}, "notes": ["Charges from +2 to −2 were calculated, in a supercell of 72 atoms whose images lie 10.5 Å apart. There, at one mean-value k-point, away from Γ, VASP relaxed 15 defect structures with PBEsol, and then, with r²SCAN, the best at each charge that the defect held. A relaxation stops, often at its first step in the second functional, once it is predicted to gain under 4 meV more in the first or 8 meV in the second, and that gain is counted. One that runs out of steps may have up to 50 meV left. The size correction (after Kumagai and Oba) uses a static permittivity of 9.9 to 15.9 by axis.", "An electron that might trap itself beside it wasn't sought.", "The remaining notes are on the crystal's structure and ground state.", "Tb is calculated as trivalent, with its 4f electrons held in the core, so their moment and levels are left out. Its PAW file is pslibrary's, regenerated with an added f projector that was set by agreement with VASP.", "Tb's filled 4f level can really lie above the anions' bands, and narrow the gap greatly.", "The gap in r²SCAN is usually too narrow, unless a real 4f level lies inside it."], "caution": "Some of these results are doubtful; see the notes after them.", "structure": {"cell": {"a": 3.489, "c": 13.017}, "sites": [["Rb", "2d", "1/3", "2/3", 0.2505], ["Tb", "1a", 0, 0, 0], ["Y", "1b", 0, 0, 0.5], ["O", "2d", "1/3", "2/3", 0.5877], ["O", "2d", "1/3", "2/3", 0.9112]], "relaxed_in": "r²SCAN", "starting_structure": "a calculated one from the Open Quantum Materials Database"}, "values": {"stable_charges": null, "transition_levels": null}, "ground_state": {"method": "r²SCAN", "program": "our DFT code", "energy_above_hull_meV_per_atom": 0, "magnetic_order_without_4f_moments": "none"}, "notes_on_the_results": {"notes": ["VASP then ran HSE06 on two of the defect's structures and on the perfect cell, with the atoms held. Those are the states that were stable in r²SCAN or might become so, and the hybrid hasn't tested any other charge. The valence-band top is the perfect cell's highest level, moved by r²SCAN's step from its k-point to the true top, and the gap of 5.3 eV is HSE06's by our DFT code. The 4f electrons of Tb are held in the core, so any band edge, level or trapping that they would bring is left out.", "Its levels in HSE06 aren't settled, since the study in r²SCAN, with self-interaction taken out, traps a hole on it, and the hybrid binds it less than that study does, and by under 0.6 eV if at all, on a structure from that study.", "Counting from the valence-band top, the study from r²SCAN's energies, in the same gap, has (+1/0) at 0.50 eV. That study's energy at a charge of +1 isn't plain r²SCAN's, whose self-interaction tends to spread a carrier. The trapped hole's energy is taken from its orbital, as calculated in the same structure without that carrier. Not all of that study's levels are settled.", "These further numbers aren't settled. By HSE06's own states, at +1 and 0, (+1/0) lies 0.12 eV above the valence-band top."]}, "run_times": {"this_property": ["Our DFT code, r²SCAN single point (8 atoms, 98 k-points): 7 s on 4 vCPUs (Intel Xeon).", "Our DFT code, HSE06 single point with band energies (8 atoms, 54 k-points, bands at 2 k-points): 17 s on 16 vCPUs (AMD EPYC).", "Our DFT code, r²SCAN single point with band energies (8 atoms, 225 k-points, bands at 4 k-points): 11 s on 4 vCPUs (Intel Xeon).", "Our DFT code, r²SCAN DFPT Γ-point phonons, permittivity and Born charges with their ground state (8 atoms, 98 k-points, 128-point k-mesh for the field's response in a reduced basis, 576-point k-mesh for the sum of the electric susceptibility): 57 s on 16 vCPUs (AMD EPYC).", "pydefect, finite-size charge corrections, 18 runs: 2 to 7 s each on 4 vCPUs (AMD EPYC), summing to 48 s.", "Its runs, timed or not, include those on the perfect crystal, and the semilocal search for the defect's structures."]}}